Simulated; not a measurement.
{"material": "amorphous Si₁₂Te₈₂Se₆", "nominal_atomic_percent": {"Se": 6.0, "Si": 12.0, "Te": 82.0}, "how_its_cells_were_made": "A learned potential (a NEP) cooled 6 melts of about 100 atoms (starting temperature 1200 K) at 0.7 K/ps, under 0.3 GPa, and another, PET-MAD, annealed them. VASP, in r²SCAN+rVV10 without spin, then relaxed each glass's atoms and volume at 0 K. The melts were cooled under a load, which was chosen to bring six trial glasses near their measured densities. So fast a quench leaves more disorder than a real glass has, and the composition may really crystallise or unmix.", "cell": "Number 5 of 5. One cell's values scatter about the glass's.", "atoms_in_the_cell": {"Se": 6, "Si": 12, "Te": 82}, "structure": {"method": "A learned potential's quench, last relaxed in r²SCAN+rVV10 by our DFT code.", "cubic_cell_side_angstrom": 15.42, "positions_angstrom": {"Se": [[3.38, 14.36, 10.6], [3.62, 4.33, 9.62], [2.38, 8.04, 10.61], [3.97, 13.27, 14.28], [4.32, 4.18, 6.06], [2.91, 5.3, 12.96]], "Si": [[6.24, 13.57, 14.65], [4.63, 13.2, 12.06], [6.21, 5.45, 5.72], [2.61, 10.32, 10.63], [7.34, 0.33, 7.34], [4.7, 4.76, 11.59], [2.87, 9.28, 6.93], [12.85, 9.54, 8.47], [3.61, 7.45, 12.46], [1.51, 9.01, 15.3], [5.25, 3.74, 8.11], [13.31, 5.95, 8.48]], "Te": [[2.32, 0.82, 1.81], [5.51, 3.13, 0.45], [13.82, 10.02, 6.17], [6.0, 7.93, 5.19], [11.43, 0.55, 2.29], [7.4, 11.33, 15.04], [3.33, 7.67, 3.26], [9.44, 8.05, 11.19], [3.68, 13.61, 3.11], [8.55, 3.63, 11.32], [12.92, 4.68, 2.61], [7.36, 5.1, 7.94], [7.13, 6.76, 2.05], [7.0, 14.14, 12.32], [1.35, 13.33, 4.75], [12.49, 10.34, 12.19], [13.14, 6.87, 6.06], [5.52, 1.34, 8.77], [1.12, 11.35, 0.78], [14.5, 10.23, 2.37], [14.75, 5.81, 14.64], [8.0, 10.84, 3.97], [10.98, 6.33, 14.54], [14.13, 7.89, 9.85], [1.01, 11.18, 12.35], [7.05, 13.42, 8.37], [13.16, 14.79, 11.84], [0.85, 2.91, 0.39], [9.75, 10.54, 12.41], [12.83, 12.47, 2.74], [6.71, 15.23, 1.08], [8.43, 6.62, 13.35], [1.64, 1.98, 6.05], [0.77, 14.25, 11.42], [14.32, 2.58, 6.24], [7.47, 4.59, 3.7], [12.01, 3.84, 12.04], [9.58, 3.82, 0.17], [10.4, 12.06, 1.39], [15.17, 4.27, 8.55], [15.3, 8.45, 13.49], [13.56, 0.31, 4.34], [6.17, 2.94, 12.58], [14.27, 12.73, 6.9], [6.19, 10.42, 1.92], [9.59, 1.46, 7.56], [11.46, 4.1, 4.83], [13.05, 11.72, 9.77], [9.79, 1.86, 4.13], [5.89, 7.0, 11.44], [9.51, 1.19, 10.33], [11.7, 8.47, 2.78], [0.95, 7.43, 1.77], [14.83, 1.11, 14.08], [9.69, 12.81, 8.95], [13.33, 1.45, 10.0], [5.05, 10.88, 11.11], [6.93, 0.2, 4.86], [11.07, 5.13, 9.02], [12.1, 14.37, 6.31], [14.68, 4.65, 12.15], [3.88, 9.01, 14.43], [2.65, 10.06, 4.54], [14.18, 14.65, 0.7], [4.13, 2.59, 2.81], [9.31, 8.36, 4.17], [11.97, 2.56, 14.65], [5.0, 5.83, 0.42], [0.34, 6.47, 5.15], [1.92, 11.17, 8.34], [15.16, 2.97, 3.0], [1.86, 6.99, 7.34], [13.51, 12.49, 14.2], [10.21, 11.24, 6.75], [9.14, 0.85, 0.05], [2.07, 14.87, 6.91], [10.46, 8.77, 8.03], [0.64, 1.38, 10.16], [10.9, 13.36, 14.38], [5.51, 13.23, 5.14], [5.3, 9.04, 7.64], [10.81, 8.98, 0.23]]}}, "density": {"method": "The volume that VASP's r²SCAN+rVV10 gave after the learned potential's quench.", "known_error": "It was about 4% under the measured density in 32 chalcogenide glasses and films.", "g_per_cm3": 5.11}, "thermal_conductivity": {"method": "Calculated by the harmonic theory of Allen and Feldman, in r²SCAN+rVV10 without spin, by our plane-wave PAW DFT code. That relaxed the cell's atoms again at its volume, to 0.003 eV/Å, and found its force constants by perturbation theory, at 300 eV and Γ. They were interpolated to 4×4×4 wavevectors. The long-ranged forces of the Born charges are left out in this cell, where the filled and empty levels at that k-point, which may be a defect's, lie within 0.5 eV, and the levels there are smeared by 0.05 eV. A mode's diffusivity sums its couplings to the others by the heat flux, and we gave that sum's delta function a Gaussian's standard deviation of 0.27 meV, which is four spacings of the lower half of the modes. The modes have Bose–Einstein statistics, and the structure is frozen at every temperature. Anharmonicity, the long free paths of sound waves, any electrons' heat and a film's interfaces are left out.", "known_error": "It usually reads low, and it failed its check on changes. For about 35 chalcogenide glasses and films at room temperature, it gave a median of about 0.75 of the measured value, and 0.6 to 1.15 for eight in ten. Most bulk selenides read about 0.7, as did Ge₂Sb₂Te₅, the best-measured film, while one laboratory's films and two Te-rich glasses mostly read high. It followed the changes among bulk Ge–Ga–Se glasses, but among like tellurides it did worse than assuming none. Other temperatures are unchecked, and many such glasses soften or crystallise below 600 K.", "at_300_k_w_per_m_k": 0.123, "along_x_y_and_z_at_300_k_w_per_m_k": [0.107, 0.133, 0.128], "by_temperature_w_per_m_k": {"100 K": 0.117, "150 K": 0.12, "200 K": 0.121, "250 K": 0.122, "300 K": 0.123, "400 K": 0.123, "500 K": 0.123, "600 K": 0.123}}, "notes_on_the_results": {"remarks": ["One melt gave no relaxation. The relaxation stalled."]}, "run_times": ["r²SCAN+rVV10 relaxation, perturbation theory and Allen–Feldman sums in our DFT code (100 atoms): 2,840 s on 16 vCPUs (AMD EPYC)."]}